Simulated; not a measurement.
{"formula": "InAl3As4", "space_group": "P-43m", "property": "point defect", "of": {"defect": "Mg on Al's site"}, "method": {"name": "r²SCAN supercell at one k-point, searched from several starting structures in PBEsol, corrected for its size, and set against HSE06's band edges, with the energies of the states that are stable or nearly so from a larger supercell of 96 atoms", "program": "VASP 6.6.1, with our DFT code for the band edges and the permittivity, and pydefect 0.10.1 for the correction", "known_error": "Twenty-four acceptors' levels were 0.26 eV from measured ones on average, and mostly too deep; formation energies were 0.5 eV off for Schottky and Frenkel pairs, nearly all in halides, and a like calculation of neutral oxygen vacancies was 0.8 eV off; those tests had no larger supercell, with which 21 acceptors' error fell from 0.22 to 0.16 eV."}, "notes": ["Charges from +1 to −1 were calculated, in a supercell of 48 atoms whose images lie 10.0 Å apart. There, at one mean-value k-point, away from Γ, VASP relaxed seven defect structures with PBEsol, and then, with r²SCAN, the best at each charge that the defect held. A relaxation stops, often at its first step in the second functional, once it is predicted to gain under 4 meV more in the first or 8 meV in the second, and that gain is counted. One that runs out of steps may have up to 50 meV left. The size correction (after Kumagai and Oba) uses a static permittivity of 11.2.", "The remaining notes are on the crystal's structure and ground state.", "The gap in r²SCAN is typically 20 to 30% too narrow, by our tests."], "caution": "Some of these results are doubtful; see the notes after them.", "values": {"host_band_gap_eV": 2.18, "stable_charges": [0, -1], "transition_levels": [{"charges": "0/-1", "above_valence_band_eV": 0.12, "below_conduction_band_eV": 2.05, "kind": "probably a shallow acceptor"}], "formation_energy_with_fermi_level_at_valence_band_top_eV": {"0": 1.12, "-1": 1.25}, "formation_energy_with_fermi_level_in_mid_gap_eV": 0.16, "growth_for_these_energies": {"favours_the_defect": "most", "chemical_potentials_from_elements_at_0_K_eV": {"Mg": -1.28, "Al": -1.19}, "in_equilibrium_with": ["the phases into which the crystal would decompose, in its place", "solid InAs from the Materials Project", "solid Mg₃As₂ from the Materials Project", "solid MgAs₄ from the Materials Project"]}, "unpaired_electrons": {"0": 1, "-1": 0}}, "structure": {"cell": {"a": 5.78}, "sites": [["In", "1a", 0, 0, 0], ["Al", "3c", 0, 0.5, 0.5], ["As", "4e", 0.2606, 0.2606, 0.2606]], "relaxed_in": "r²SCAN", "starting_structure": "an ordered model of a disordered alloy, made by putting other elements into a structure from the Materials Project or the Crystallography Open Database and relaxing it with the learned potential PET-OMat"}, "ground_state": {"method": "r²SCAN", "program": "our DFT code", "energy_above_hull_meV_per_atom": 11, "magnetic_order": "none"}, "notes_on_the_results": {"notes": ["Aligned by the mean electrostatic potential, HSE06's valence-band top lies 0.21 eV below r²SCAN's, and its conduction-band bottom 0.08 eV above r²SCAN's, whose gap is 1.88 eV with the supercell's settings. Unless it is said below, a deep level stays put while those edges move, so its depth changes by that edge's shift.", "With r²SCAN, VASP also relaxed the states that are stable or nearly so in a larger supercell, of 96 atoms whose images lie 14.2 Å apart, and corrected them likewise. That changed their energies by −0.25 eV at 0 and +0.01 eV at −1. The results include those changes, while the structures and any other state's energy are the first cell's. Counting from the valence-band top, the first cell alone gave (0/−1) shallow, about 0.087 eV from the valence-band top by a hydrogen-like model.", "At a charge of 0 the hole has a wide orbital made of the band's own states, so that hole's energy is counted from the valence-band top, and moves with it from r²SCAN to HSE06.", "At a charge of −1, it has 4 As at 2.57 Å, where Al had 4 As at 2.47 Å. At a charge of 0, with one unpaired electron and 44% of the atoms' spin on three As, it has 4 As at 2.56 to 2.64 Å, where Al had 4 As at 2.47 Å.", "These energies put the crystal 11 meV per atom above its competing phases of other formulas, which is within the functional's error, so it is taken as level with them, which narrows the chemical potentials' range or fixes them.", "With the Fermi level less than 0.93 eV below the conduction-band bottom its energy is below zero, so it would form until it had pushed the Fermi level back.", "The level (0/−1) is probably shallow, since nearly all of its depth is the correction for the cell's size. Only the nearest neighbours are listed, so longer bonds may be left out."]}, "run_times": {"this_property": ["Our DFT code, r²SCAN single point (8 atoms, 54 k-points): 5 s on 4 vCPUs (AMD EPYC).", "Our DFT code, HSE06 single point (8 atoms, 54 k-points): 14 s on 16 vCPUs (AMD EPYC).", "Our DFT code, r²SCAN single point with band energies (8 atoms, 5×5×5 k-mesh, bands at 4 k-points): 5 s on 4 vCPUs (AMD EPYC).", "Our DFT code, r²SCAN DFPT Γ-point phonons, permittivity and Born charges with their ground state (8 atoms, 5×5×5 k-mesh, further k-points of its own for the field's response): 29 s on 16 vCPUs (AMD EPYC).", "pydefect, finite-size charge corrections, 9 runs: 2 to 3 s each on 4 vCPUs (AMD EPYC), summing to 22 s.", "Its runs, timed or not, include those on the perfect crystal, and any on an element, but not those behind its hull of competing phases."]}}